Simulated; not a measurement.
{"formula": "Li2TlPuCl8", "space_group": "Cmmm", "property": "relaxed structure and formation energy", "method": {"name": "r²SCAN+rVV10", "program": "dft", "known_error": "On compounds of Pa to Cm in our tests, with or without rVV10, it missed over 50 measured formation enthalpies by 0.07 to 0.08 eV per atom and 147 volumes by 2.2% on average."}, "notes": ["A learned potential took the relaxation's first steps, and DFT finished it. No distortion of lower symmetry was looked for, except any that an order of spins or orbitals brings, so the crystal may be unstable against one.", "The values with spin–orbit coupling rest on a further run, with no atom moved and the spins started along c. All the others leave it out. With Pa to Cm we haven't tested the coupling's effect on the formation energy against measurement, and it can differ much between functionals and between programs.", "The hull is built from a list of measured and predicted phases of these elements, in the same method. Most of those were relaxed by a learned potential and then loosely by DFT, which in a few left the potential's cell as it was.", "In our tests the cohesive energies of Th to Cm missed by up to 1 eV per atom.", "Without spin–orbit coupling, which lowers free atoms of Tl, Pb, Bi and Po, the cohesive energy is too high.", "The density takes Pu's mass number as 244.", "A label such as Cl1 counts that element's sites, in the structure's order.", "The formation energy is relative to bcc Li, hcp Tl, distorted δ-Pu (not its usual form, antiferromagnetic in r²SCAN+rVV10, unlike the real metal) and Cl₂ molecules.", "Our list of phases has no other structure of this formula, so none was compared.", "A partly filled 5f shell has several states in r²SCAN, and a calculation can end in one that is up to 0.1 eV per atom above the lowest, with another gap and another ranking of the magnetic orders.", "The moments on plutonium are the spins alone, without the orbital moment, which opposes the spin and is usually as large or larger. The real moments on plutonium, and their order, may be quite different, or they may vanish. With five 5f electrons plutonium's real moment is about 1 μB at most, and with six it is zero, so a larger spin here doesn't mean a larger real moment.", "Plutonium has no stable isotope, so this crystal is radioactive.", "With spin–orbit coupling a gap in r²SCAN+rVV10 is usually too narrow, so it needn't be nearer the real one than the gap without.", "r²SCAN+rVV10 can choose the wrong magnetic order, or give one to a crystal that really has none."], "caution": "Some of these results are doubtful; see the notes after them.", "values": {"formation_energy_eV_per_atom": -1.802, "energy_above_hull_meV_per_atom": 67, "cohesive_energy_eV_per_atom": 3.45, "band_gap_eV": 0.12, "gap_is_direct": true, "least_direct_gap_eV": 0.12, "density_g_per_cm3": 4.16, "volume_Å3_per_atom": 24.83, "magnetic_order": "ferromagnetic", "kind_of_order_is_decided_in_this_method": false, "net_moment_μB_per_formula_unit": 5.0, "formation_energy_with_spin_orbit_eV_per_atom": -1.785, "band_gap_with_spin_orbit_eV": 0.0, "dimensions_of_bonding": 3, "is_polar": false, "nearest_neighbours_Å": {"Tl–Cl": 2.51, "Li–Cl": 2.54, "Pu–Cl": 2.64}, "neighbours": {"Li": "6 Cl (4 at 2.54 and 2 at 2.70 Å) [LiCl₆ octahedron, angles 77 to 103°]", "Tl": "6 Cl (2 at 2.51 and 4 at 2.67 Å) [TlCl₆ octahedron, angles 84 to 96°]", "Pu": "6 Cl (2 at 2.64 and 4 at 2.75 Å) [PuCl₆ octahedron, angles 81 to 99°]", "Cl1": "1 Tl at 2.51 Å and 2 Li at 2.70 Å", "Cl2": "2 Li at 2.54 Å and 1 Pu at 2.64 Å", "Cl3": "1 Li at 2.54 Å, 1 Tl at 2.67 Å and 1 Pu at 2.75 Å"}, "shortest_distances_of_other_pairs_Å": {"Li–Li": 3.98}, "lowest_mixture_of_other_formulas": [{"formula": "LiCl", "space_group": "Fm-3m", "share_of_atoms": 0.333, "formation_energy_eV_per_atom": -2.126, "structure_is_from": "the Materials Project"}, {"formula": "PuCl4", "space_group": "C2/c", "share_of_atoms": 0.312, "formation_energy_eV_per_atom": -2.151, "structure_is_by_analogy": true}, {"formula": "Tl2PuCl6", "space_group": "P2_1/c", "share_of_atoms": 0.188, "formation_energy_eV_per_atom": -1.772, "structure_is_by_analogy": true}, {"formula": "TlCl3", "space_group": "C2/m", "share_of_atoms": 0.167, "formation_energy_eV_per_atom": -0.939, "structure_is_from": "the Materials Project"}], "energy_above_that_mixture_meV_per_atom": 67}, "structure": {"cell": {"a": 8.431, "b": 8.659, "c": 8.161}, "sites": [["Li", "4k", 0, 0, 0.2563], ["Tl", "2b", 0.5, 0, 0], ["Pu", "2c", 0.5, 0, 0.5], ["Cl", "4g", 0.2018, 0, 0], ["Cl", "4h", 0.1866, 0, 0.5], ["Cl", "8n", 0, 0.2934, 0.2433]], "relaxed_in": "r²SCAN+rVV10", "before_relaxation": {"source": "a calculated one from the Alexandria database", "space_group": "Cmmm", "cell": {"a": 8.484, "b": 9.052, "c": 8.442}, "sites": [["Li", "4k", 0, 0, 0.2418], ["Tl", "2b", 0.5, 0, 0], ["Pu", "2c", 0.5, 0, 0.5], ["Cl", "4g", 0.178, 0, 0], ["Cl", "4h", 0.1949, 0, 0.5], ["Cl", "8n", 0, 0.2986, 0.2768]]}}, "notes_on_the_results": {"notes": ["Through its 6 Cl, Li shares edges with 2 Li, and corners with 4 Tl and 4 Pu. Through its 6 Cl, Tl shares edges with 2 Pu, and corners with 8 Li. Through its 6 Cl, Pu shares edges with 2 Tl, and corners with 8 Li.", "The magnetic order is undecided, since the lowest states are too close to rank with confidence.", "The magnetic order is in doubt, since the runs that ranked the orders may have filled the orbitals differently.", "The band gap is direct, at Γ. Both edges of the gap belong to the majority spin. The valence bands are as high at the zone-boundary point k = (0, 0, 0.5), to within 0.01 eV. r²SCAN puts the filled 5f levels of plutonium too high and the empty ones too low, so the real gap may be much wider than r²SCAN's, as it was by 1.5 to 2 eV in our tests of three dioxides. Here k is in the reciprocal axes of the conventional cell.", "With spin–orbit coupling it has no gap, as the valence and conduction bands, of both spins together, touch."]}, "run_times": {"relaxation_and_ground_state": ["The learned potential PET-OMat, first guess at the structure, which DFT may not use (12 atoms): 11 s on 4 vCPUs (AMD EPYC).", "r²SCAN+rVV10 single point, 3 runs (12 atoms, spin-polarised): from 25 s (64 k-points, light settings) to 32 s (32 k-points) on 4 vCPUs (AMD EPYC), summing to 82 s.", "r²SCAN+rVV10 single point, 9 runs (spin-polarised): from 20 s (24 atoms, 32 k-points, light settings) to 38 min (24 atoms, 150 k-points) on 16 vCPUs, summing to 46 min.", "r²SCAN+rVV10 relaxation, 3 runs (spin-polarised): from 2.4 min (12 atoms, 144 k-points, 11 steps) to 3.9 min (24 atoms, 72 k-points, 11 steps) on 16 vCPUs (AMD EPYC), summing to 9.6 min.", "r²SCAN+rVV10 relaxation (24 atoms, 72 k-points, spin-polarised, 11 steps): 8.0 min on 32 vCPUs (AMD EPYC).", "r²SCAN+rVV10 single point with band energies, 3 runs (12 atoms, spin-polarised): from 22 s (36 k-points, bands at 13 k-points) to 60 s (300 k-points, bands at 101 k-points) on 16 vCPUs (Intel Xeon), summing to 2.2 min.", "r²SCAN+rVV10+SOC single point with band energies (12 atoms, 36 k-points, bands at 13 k-points): 2.7 min on 16 vCPUs (Intel Xeon).", "Together these used 20 vCPU-hours."]}}